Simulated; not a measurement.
{"formula": "RuSb2", "space_group": "Pnnm", "property": "point defect", "of": {"defect": "O on Sb's site"}, "method": {"name": "HSE06 supercell at one k-point, with the atoms held where r²SCAN left them after a search in PBEsol, and corrected for its size", "program": "VASP 6.6.1, with our DFT code for the band gap and the permittivities, and pydefect 0.10.1 for the correction", "known_error": "Twenty donors' levels were 0.13 eV from measured ones on average, but the eight deeper than 0.1 eV were 0.3 off and the worst 1.2."}, "notes": ["Charges from +1 to −1 were calculated, in a supercell of 48 atoms whose images lie 11.1 Å apart. There, at one mean-value k-point, away from Γ, VASP relaxed 13 defect structures with PBEsol, and then, with r²SCAN, the best at each charge that the defect held. A relaxation stops, often at its first step in the second functional, once it is predicted to gain under 4 meV more in the first or 8 meV in the second, and that gain is counted. One that runs out of steps may have up to 50 meV left. The size correction (after Kumagai and Oba) uses a static permittivity of 31 to 36 by axis.", "Only the nearest neighbours are listed, so longer bonds may be left out."], "caution": "Some of these results are doubtful; see the notes after them.", "values": {"host_band_gap_eV": 0.49, "stable_charges": [1, 0], "transition_levels": [{"charges": "+1/0", "above_valence_band_eV": null, "below_conduction_band_eV": null}]}, "structure": {"cell": {"a": 5.979, "b": 6.714, "c": 3.214}, "sites": [["Ru", "2a", 0, 0, 0], ["Sb", "4g", 0.1825, 0.3588, 0]], "relaxed_in": "r²SCAN", "starting_structure": "a measured one from the Crystallography Open Database"}, "ground_state": {"method": "r²SCAN", "program": "our DFT code", "energy_above_hull_meV_per_atom": 0, "magnetic_order": "none"}, "notes_on_the_results": {"notes": ["VASP then ran HSE06 on three of the defect's structures and on the perfect cell, with the atoms held. Those are the states that were stable in r²SCAN or might become so, and the hybrid hasn't tested any other charge. The valence-band top is the perfect cell's highest level, moved by r²SCAN's step from its k-point to the true top, and the gap of 0.5 eV is HSE06's by our DFT code. These values leave out spin–orbit coupling, which widens the ground state's gap by 0.03 eV.", "A carrier that is widely spread in r²SCAN isn't shown to be localised in the hybrid. In so small a cell its exchange with itself and the size correction then make its level too deep, so that isn't settled.", "As the Fermi level rises through the gap, the defect's charge goes from +1 to 0. (+1/0) isn't settled, and came out 0.25 eV above the valence-band top and 0.24 eV below the conduction-band bottom. No negative state was found to be stable in the gap (though the crossing (0/−1) lies only 0.41 eV inside the conduction band).", "Counting from the valence-band top, the study from r²SCAN's energies, in the same gap, has (+1/0) not settled.", "At a charge of +1, it has 2 Ru at 2.06 Å and 3 Sb at 3.02 to 3.21 Å, where Sb had 3 Ru at 2.66 Å and 3 Sb at 2.89 to 3.21 Å (of which 1 Ru is now 3.35 Å away), and lies 0.6 Å off the site. At a charge of 0, with one unpaired electron and 86% of the atoms' spin on one O and two Ru, it has 2 Ru at 1.95 Å and 2 Sb at 3.40 Å, where Sb had 3 Ru at 2.66 Å and 3 Sb at 2.89 to 3.21 Å (of which 1 Ru is now 3.72 Å away and 1 Sb is now 3.88 Å away), and lies 1.2 Å off the site.", "Not every starting structure settled in the search for a distortion that traps an electron at a charge of +1, so a lower state at a charge of 0 may have been missed.", "In r²SCAN another spin lay about as low at a charge of +1. The hybrid wasn't run with that spin, so such a charge may be more stable than it seems here.", "The remaining notes are on the crystal's structure and ground state.", "In r²SCAN, a gap as narrow as this crystal's is often half the real one, or less."]}, "run_times": {"this_property": ["Our DFT code, r²SCAN single point (6 atoms, 72 k-points): 6 s on 4 vCPUs (AMD EPYC).", "Our DFT code, HSE06 single point with band energies, 3 runs (6 atoms, 108 k-points): from 66 s (bands at 7 k-points) to 93 s (bands at 9 k-points) on 16 vCPUs (AMD EPYC), summing to 4.0 min.", "Our DFT code, r²SCAN single point with band energies (6 atoms, 225 k-points, bands at 4 k-points): 10 s on 4 vCPUs (AMD EPYC).", "Our DFT code, r²SCAN DFPT Γ-point phonons, permittivity and Born charges with their ground state (6 atoms, 300 k-points, further k-points of its own for the field's response): 67 s on 16 vCPUs (AMD EPYC).", "pydefect, finite-size charge corrections, 19 runs: 2 to 3 s each on 4 vCPUs (AMD EPYC), summing to 40 s.", "Its runs, timed or not, include those on the perfect crystal, and the semilocal search for the defect's structures."]}}